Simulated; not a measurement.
{"formula": "RbAsPo2", "space_group": "R-3m", "property": "refractive index and optical absorption", "method": {"name": "r²SCAN+rVV10 by independent particles, moved to HSE06's gap, without excitons, local fields, phonons or spin–orbit coupling", "program": "dft", "known_error": "In our test on PbTe, whose gap spin–orbit coupling nearly closes, this method falsely made it a solar cell of 28% efficiency."}, "notes": ["If p, d or f levels of Po form a band edge, spin–orbit coupling mixes them, which can shrink the spread between polarisations.", "Coordinates of k are in the reciprocal axes of the conventional cell.", "The remaining notes are on the crystal's structure and ground state.", "Nearly all the compounds of Po from which the hull is built are copies of like elements' compounds, so a missing competing phase is likelier than usual.", "Without spin–orbit coupling, the gap in r²SCAN+rVV10 of a compound of Pb, Bi or Po can be far wider than the real one, as it is in PbTe and Bi₂Te₃.", "With spin–orbit coupling a gap in r²SCAN+rVV10 is usually too narrow, so it needn't be nearer the real one than the gap without."], "caution": "Some of these results are doubtful; see the notes after them.", "structure": {"cell": {"a": 4.373, "c": 26.114}, "sites": [["Rb", "3a", 0, 0, 0], ["As", "3b", 0, 0, 0.5], ["Po", "6c", 0, 0, 0.2291]], "relaxed_in": "r²SCAN+rVV10", "starting_structure": "a guess, made by putting other elements into a structure that a learned potential had relaxed, and scaling its cell"}, "values": {"refractive_index_at_long_wavelengths": 4.63, "electronic_permittivity": 21.4, "refractive_index_at_589_nm": 4.63, "refractive_index_at_589_nm_by_polarisation": {"across c": 4.72, "along c": 4.95}, "birefringence_at_long_wavelengths": 1.396, "birefringence_at_589_nm": 0.224, "abbe_number": null, "onset_of_direct_absorption_at_1_per_μm_eV": 0.61, "onset_above_band_gap_eV": 0.22, "onset_of_direct_absorption_at_10_per_μm_eV": 1.07, "direct_absorption_at_589_nm_per_μm": 62, "efficiency_of_an_ideal_solar_cell_0.5_μm_thick_by_direct_absorption_percent": 8.3}, "ground_state": {"method": "r²SCAN+rVV10", "program": "dft", "energy_above_hull_meV_per_atom": 162, "magnetic_order": "none"}, "notes_on_the_results": {"notes": ["Spin–orbit coupling takes much of HSE06's gap, so this spectrum, which lacks it, may be far from the real one.", "Every transition is moved up by 0.12 eV, which makes the least direct gap 0.57 eV, as in HSE06. The band gap in HSE06 is 0.39 eV, and without phonons nothing is absorbed between the two.", "The transition across r²SCAN+rVV10's least direct gap, at the zone-boundary point k = (0, 0, 1.5), is allowed: its Kane energy 2|p|²/m is 9.33 eV, as a mean over polarisations (14 across c and 0.00 along c). That is summed over the 2 transitions within about 0.03 eV of the lowest.", "Some polarisation reaches 1 per μm at 0.60 eV, and at 1.30 eV all of them do, a spread of 0.71 eV. By axis, it is first reached at 0.60 eV across c and 1.30 eV along c.", "Up to 8 eV, the mean ε₂, smoothed by 0.1 eV, has a peak of 28 at 2.5 eV.", "Light of 589 nm lies above the direct gap, so the index there is the real part of a complex one, which we haven't tested and which can change fast with the wavelength. The mean index doesn't rise from 656 nm to 486, where it is 5.20 and 4.14, so it has no Abbe number.", "Sunlight (AM1.5G) offers 67.0 mA/cm² above the band gap of 0.39 eV, of which a film 500 nm thick on a mirror, with no reflection at its front, absorbs 61.4 by direct transitions. With only the radiative loss of a perfect absorber with that gap, a film's efficiency would be 8.3%.", "Spin–orbit coupling, which is left out, narrows the least direct gap by 0.50 eV, and may move the onsets by as much. A solar cell's efficiency could be far from this one.", "Spin–orbit coupling may invert these bands, which would make this spectrum's edge false.", "The onsets share the error of HSE06's gap. In our tests on 27 semiconductors to which it gave under 1 eV, HSE06 missed the measured gap by 0.2 eV on average.", "The remaining notes are on the crystal's structure and ground state.", "Another structure of this formula, one built by analogy with a form of RbAsTe₂, in space group P-1, lies 47 meV per atom below the crystal."]}, "run_times": {"this_property": ["HSE06 single point with band energies, 2 runs (4 atoms, 100 k-points): 32 s (bands at 4 k-points) and 42 s (bands at 3 k-points) on 16 vCPUs (Intel Xeon).", "r²SCAN+rVV10 single point with independent-particle optics, 2 runs (4 atoms, 256 k-points): 11 s (1 k-point for the optics, 7 empty bands) and 7.5 min (26 empty bands, k·p interpolation between the k-points) on 4 vCPUs.", "Together these used 51 vCPU-minutes."]}}